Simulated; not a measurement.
{"formula": "Mn2TeSe2", "space_group": "Immm", "property": "optical response and colour of a metal", "method": {"name": "r²SCAN", "program": "dft", "known_error": "In our tests on 21 metals, its reflectance near 633 nm missed the measured one by 4 percentage points in the median, but by 19 to 28 in copper, TiN and AuAl₂, and in an earlier test by 38 in VN."}, "notes": ["The spectrum is that of independent particles, without local fields or spin–orbit coupling. The free electrons' damping isn't calculated, but taken as 0.1 eV. The transitions between bands are smeared by 0.1 eV, and their lifetimes, which would smooth peaks and dips, are left out.", "A reflectance is a flat surface's at normal incidence, and the colour is that of its mirror reflection in daylight. They and ε are means over polarisations. The film is free-standing and has that mean ε, and the sunlight is AM1.5G. The sphere is far smaller than the wavelength, and a value for a range is a mean over photon energy. The dip is the lowest clear local minimum from 390 to 750 nm, and its place is only rough.", "These are the figures of the magnetic order that is given, and can change much with that order. The plasma energy and colour can be far off if the moments are false.", "The lowest plasmon is taken as the first energy at which ε₁ rises through zero with an ε₂ under 2, or under 5 if that zero is sharp. The strongest peak of energy loss can lie far higher. Over 8 eV ε₁ often grazes zero, so the plasmon can be many eV wide, and another zero could have counted. Its energy hasn't been tested against measurement.", "The remaining notes are on the crystal's structure and ground state.", "Without a U, r²SCAN can turn an insulating sulfide or selenide with moments into a metal, as r²SCAN did GaV₄S₈ in our tests, though most such metals had no gap in HSE06 either.", "r²SCAN can give a metal moments that are too large, or that the real one lacks, and can choose the wrong order.", "r²SCAN's large moments on Mn made several metals' volumes over 5% too large in our tests."], "values": {"unscreened_plasma_energy_of_free_electrons_eV": 3.27, "least_unscreened_plasma_energy_over_polarisations_eV": 2.63, "polarisation_of_plasmon_and_onset": "along b", "lowest_plasmon_eV": 17.74, "interband_onset_eV": null, "reflectance_percent": {"450 nm": 36, "550 nm": 44, "633 nm": 39, "650 nm": 39}, "permittivity_at_633_nm": {"ε1": 2.6, "ε2": 12}, "dip_in_reflectance": {"wavelength_nm": 670, "reflectance_percent": 38}, "interband_ε2": {"0.5 eV": 35, "0.75 eV": 26, "1 eV": 21, "1.25 eV": 18, "1.5 eV": 11, "2 eV": 12, "3 eV": 5.3, "5 eV": 4.8}, "colour_CIELAB": {"L*": 71, "a*": -8, "b*": 7, "C*": 10}, "sunlight_absorbed_by_an_opaque_piece_percent": 51, "daylight_through_a_10_nm_film_percent": 38, "width_of_hyperbolic_range_eV": 0.0, "absorption_of_a_small_sphere_in_water_um2_per_um3": {"400 to 700 nm": 27, "700 to 1350 nm": 11}, "mean_interband_ε2_from_800_to_2500_nm": 21}, "structure": {"cell": {"a": 3.798, "b": 5.217, "c": 11.921}, "sites": [["Mn", "4i", 0, 0, 0.1719], ["Te", "2b", 0, 0.5, 0.5], ["Se", "4j", 0.5, 0, 0.3154]], "relaxed_in": "r²SCAN", "starting_structure": "a calculated one from the Alexandria database"}, "ground_state": {"method": "r²SCAN", "program": "dft", "energy_above_hull_meV_per_atom": 137, "magnetic_order": "ferromagnetic"}, "notes_on_the_results": {"notes": ["The free electrons' plasma energy is 3.27 eV (3.5 along a, 3.6 along b and 2.6 along c). The plasmon is given for light polarised along b, where the crystal conducts best. That polarisation's ε₁ first rises through zero at 1.91 eV, but with an ε₂ of 5.3 that is too damped to count as a plasmon. The lowest zero that is sharp, or has little loss, is the plasmon at 17.74 eV.", "Up to 8 eV, the mean ε₂ of the transitions between bands has local peaks of 12 at 2.1 eV and 7.0 at 4.2 eV. For light polarised along b, the ε₂ of the transitions between bands is already over 1 at 0.3 eV, the lowest energy that is looked at, so no onset is given. A clear window, in which it stays under 1 just above the plasmon, is looked for only where the plasmon lies under 5 eV.", "At 633 nm, by axis, ε is 4.3 + 11i along a, 0.69 + 5.4i along b and 2.7 + 18i along c. Depending on the polarisation, it reflects 39% along a, 30% along b and 49% along c, a contrast of 20 points by the unrounded values.", "Between 0.5 and 5 eV, a small sphere of it in water absorbs with its most prominent peak at 2.74 eV, where its cross-section for each volume is 40 μm² per μm³ and ε is −1.9 + 5.9i for the polarisation that absorbs most. By 5 eV that cross-section has risen further, to 56. The sphere's plasmon needs ε₁ near −3.5 and a small ε₂.", "From 1.36 eV to 1.91 eV, ε₁ is negative for one polarisation and positive for another, and that is the widest of several such stretches. But to count as hyperbolic it has to be larger in size than ε₂ in both, and no such range is 0.05 eV wide. Within that stretch it comes nearest at 1.76 eV, where ε is 1.7 + 6.6i along a, −2.7 + 5.6i along b and 5.8 + 13i along c."]}, "run_times": {"this_property": ["r²SCAN single point with independent-particle optics (5 atoms, 960 k-points, 480-point k-mesh for the optics, 89 bands, k·p interpolation between the k-points, spin-polarised): 2.1 min on 4 vCPUs (AMD EPYC)."]}}